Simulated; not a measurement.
{"formula": "K3MnBrF6", "space_group": "P4/mbm", "property": "electric field gradients and quadrupole couplings", "method": {"name": "r²SCAN+U (U = 1.7 eV on Mn)", "program": "dft", "known_error": "In our tests on 74 crystals, none a known magnet or with a U, 83 quadrupole couplings lay typically 10% from the measured ones, but small ones can be far off, and in four salts with nearly degenerate d orbitals Fe's Mössbauer splittings were mostly 1.6 to 3 times too large."}, "notes": ["The gradients are for atoms at rest. Vzz is the tensor's principal value of largest size. A coupling is the size of eQVzz/h, for the isotope's tabulated quadrupole moment Q (Stone, IAEA, INDC(NDS)-0833, 2021). A site's number counts its element's sites in the structure's order.", "The gradients are those of the magnetic state, whose order, uneven filling of the orbitals or slight distortion can give a site a gradient or an asymmetry that the structure's symmetry forbids. Where it makes a site's atoms differ, the largest is given. An NQR line leaves out the hyperfine field of that order, which would split it.", "The remaining notes are on the crystal's structure and ground state.", "In our tests on five chlorides and bromides, the gap in r²SCAN with a U was up to 1.5 eV too narrow. We have tested no fluoride, whose gap may be several eV too narrow.", "r²SCAN+U can choose the wrong magnetic order, or give one to a crystal that really has none."], "caution": "The crystal's structure or ground state is in some doubt; see the notes after the results.", "structure": {"cell": {"a": 8.252, "c": 6.041}, "sites": [["K", "2a", 0, 0, 0], ["K", "4h", 0.1588, 0.6588, 0.5], ["Mn", "2d", 0, 0.5, 0], ["Br", "2b", 0, 0, 0.5], ["F", "4g", 0.1554, 0.6554, 0], ["F", "8k", 0.3919, 0.8919, 0.2179]], "relaxed_in": "r²SCAN+U (U = 1.7 eV on Mn)", "starting_structure": "a calculated one from the Open Quantum Materials Database"}, "values": {"sites": {"K1": {"Vzz_1e21_V_per_m2": -3.11, "asymmetry": 0.0, "isotope": "39K", "quadrupole_coupling_size_MHz": 4.54, "highest_NQR_line_MHz": 2.27}, "K2": {"Vzz_1e21_V_per_m2": -1.59, "asymmetry": 0.24, "isotope": "39K", "quadrupole_coupling_size_MHz": 2.31, "highest_NQR_line_MHz": 1.17}, "Mn": {"Vzz_1e21_V_per_m2": -1.0, "asymmetry": 0.74, "isotope": "55Mn", "quadrupole_coupling_size_MHz": 7.94, "highest_NQR_line_MHz": 2.19}, "Br": {"Vzz_1e21_V_per_m2": -0.189, "asymmetry": 0.0, "Vzz_axis": "along c (towards a neighbouring K)", "isotope": "79Br", "quadrupole_coupling_size_MHz": 1.41, "highest_NQR_line_MHz": 0.705}, "F1": {"Vzz_1e21_V_per_m2": 12.7, "asymmetry": 0.01}, "F2": {"Vzz_1e21_V_per_m2": 13.4, "asymmetry": 0.01}}}, "ground_state": {"method": "r²SCAN+U", "program": "dft", "energy_above_hull_meV_per_atom": 49, "magnetic_order": "ferromagnetic", "kind_of_order_is_decided_in_this_method": false}, "notes_on_the_results": {"notes": ["By Löwdin's projections, Br's p orbital along the axis of Vzz holds 1.93 electrons, and the two across it 1.93 each on average. These counts move charge from anions to cations, so they compare only between sites with like neighbours, and to about 0.03 electron. In our tests an imbalance of under 0.2 electron followed the gradient poorly.", "The remaining notes are on the crystal's structure and ground state.", "The magnetic order is undecided, since the lowest states are too close to rank with confidence.", "The gap depends on the order: in r²SCAN+U and on the same k-points, another state, with opposed spins and no net moment, has a gap that is 0.07 eV wider."]}, "run_times": {"this_property": ["r²SCAN+U single point with electric field gradients (22 atoms, 150 k-points, spin-polarised): 40 s on 16 vCPUs (Intel Xeon).", "r²SCAN+U single point (22 atoms, 150 k-points, spin-polarised): 42 s on 16 vCPUs (Intel Xeon).", "Together these used 22 vCPU-minutes."]}}